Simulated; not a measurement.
{"formula": "BaCu2SnS4", "space_group": "P3_121", "property": "point defect", "of": {"defect": "N on S's site", "site": ["S", "6c", 0.1124, 0.7653, 0.502]}, "method": {"name": "HSE06 supercell at one k-point, with the atoms held where r²SCAN left them after a search in PBEsol, and corrected for its size", "program": "VASP 6.6.1, with our DFT code for the band gap and the permittivities, and pydefect 0.10.1 for the correction"}, "notes": ["Charges from +1 to −1 were calculated, in a supercell of 72 atoms whose images lie 11.1 Å apart. There, at one mean-value k-point, away from Γ, VASP relaxed nine defect structures with PBEsol, and then, with r²SCAN, the best at each charge that the defect held. A relaxation stops, often at its first step in the second functional, once it is predicted to gain under 4 meV more in the first or 8 meV in the second, and that gain is counted. One that runs out of steps may have up to 50 meV left. The size correction (after Kumagai and Oba) uses a static permittivity of 11.2 to 11.8 by axis. Of two sites it is on the one that is lowest at a charge of −1, by 0.12 eV in PBEsol. Its other charges were started only there, and on another site its levels may differ.", "Only the nearest neighbours are listed, so longer bonds may be left out.", "The remaining notes are on the crystal's structure and ground state.", "r²SCAN puts Cu's and Ag's filled d levels too high, so such a compound's gap is typically 0.6 to 1.1 eV too narrow, and can close."], "values": {"host_band_gap_eV": 1.6, "stable_charges": [0, -1], "transition_levels": [{"charges": "0/-1", "above_valence_band_eV": 0.57, "below_conduction_band_eV": 1.03}]}, "structure": {"cell": {"a": 6.389, "c": 15.718}, "sites": [["Ba", "3a", 0.4261, 0, "1/3"], ["Cu", "6c", 0.0635, 0.4321, 0.4214], ["Sn", "3b", 0.2945, 0, "5/6"], ["S", "6c", 0.0601, 0.5582, 0.0469], ["S", "6c", 0.1124, 0.7653, 0.502]], "relaxed_in": "r²SCAN", "starting_structure": "a calculated one from the Materials Project"}, "ground_state": {"method": "r²SCAN", "program": "our DFT code", "energy_above_hull_meV_per_atom": 0, "magnetic_order": "none"}, "notes_on_the_results": {"notes": ["VASP then ran HSE06 on three of the defect's structures and on the perfect cell, with the atoms held. Those are the states that were stable in r²SCAN or might become so, and the hybrid hasn't tested any other charge. The valence-band top is the perfect cell's highest level, moved by r²SCAN's step from its k-point to the true top, and the gap of 1.6 eV is HSE06's by our DFT code. These values leave out spin–orbit coupling, which narrows the ground state's gap by 0.02 eV.", "As the Fermi level rises through the gap, the defect's charge goes from 0 to −1. (0/−1) lies 0.57 eV above the valence-band top and 1.03 eV below the conduction-band bottom. No positive state was found to be stable in the gap.", "Counting from the valence-band top, the study from r²SCAN's energies, in the same gap, has (0/−1) at 0.79 eV.", "At a charge of −1, it has 2 Cu at 1.98 to 2.02 Å, 1 Sn at 2.03 Å and 2 Ba at 2.99 Å, where S had 2 Cu at 2.31 to 2.36 Å, 1 Sn at 2.43 Å and 2 Ba at 3.21 Å. At a charge of 0, with one unpaired electron and 82% of the atoms' spin on one N and two Cu, it has 2 Cu at 1.92 to 1.95 Å, 1 Sn at 2.07 Å and 2 Ba at 3.15 Å, where S had 2 Cu at 2.31 to 2.36 Å, 1 Sn at 2.43 Å and 2 Ba at 3.21 Å."], "on_the_method": {"known_error": "Only two deep acceptors' levels were checked, which were 0.06 and 0.13 eV deeper than measured."}}, "run_times": {"this_property": ["Our DFT code, HSE06 single point with band energies (24 atoms, 36 k-points, bands at 1 k-point): 5.0 min on 16 vCPUs (AMD EPYC).", "Our DFT code, r²SCAN single point with band energies (24 atoms, 50 k-points, bands at 4 k-points): 34 s on 4 vCPUs (AMD EPYC).", "Our DFT code, r²SCAN DFPT Γ-point phonons, permittivity and Born charges with their ground state (24 atoms, 72 k-points, further k-points of its own for the field's response): 6.9 min on 16 vCPUs (Intel Xeon 6975P-C).", "pydefect, finite-size charge corrections, 16 runs: 2 to 4 s each on 4 vCPUs (AMD EPYC), summing to 51 s.", "Its runs, timed or not, include those on the perfect crystal, and the semilocal search for the defect's structures."]}}